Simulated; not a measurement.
{"formula": "PtTeBr2", "space_group": "P-1", "property": "effective masses", "method": {"name": "r²SCAN+rVV10 without spin–orbit coupling or phonons, as the bare bands' conductivity masses, averaged over each edge's carriers at 300 K", "program": "The DFT code and BoltzTraP2 26.3.1", "known_error": "In our tests against HSE06 with spin–orbit coupling, r²SCAN's mean masses were 8% off for the electrons of 12 semiconductors and 13% off for the holes of nine, which were mostly too light."}, "notes": ["A carrier's mass is the harmonic mean over directions.", "The distance to the next band is the least at one k-point, among the states within 0.1 eV of the edge.", "Spin–orbit coupling on its heavy atoms can change the masses markedly.", "Coordinates of k are in the reciprocal axes of the conventional cell."], "caution": "The crystal's structure or ground state is in some doubt; see the notes after the results.", "values": {"electron_mass_mₑ": 0.44, "electron_masses_by_direction_mₑ": {"at 20° from [11−1]": 0.2, "at 22° from [1−10]": 0.82, "at 19° from c": 1.6}, "electron_mass_within_layers_mₑ": 0.41, "electron_density_of_states_mass_mₑ": 0.63, "effective_density_of_conduction_states_at_300_K_per_cm3": 1.3e+19, "conduction_bottom_at": "zone-boundary point k = (0.5, 0, 0)", "distance_to_the_next_conduction_band_eV": 0.22, "hole_mass_mₑ": 1.1, "hole_masses_by_direction_mₑ": {"at 19° from [11−1]": 0.71, "at 26° from [1−11]": 1.1, "at 17° from [011]": 1.9}, "hole_mass_within_layers_mₑ": 1.2, "hole_density_of_states_mass_mₑ": 1.2, "effective_density_of_valence_states_at_300_K_per_cm3": 3.2e+19, "valence_top_at": "Γ", "distance_to_the_next_valence_band_eV": 0.13}, "structure": {"cell": {"a": 4.01, "b": 6.893, "c": 8.192, "alpha": 72.47, "beta": 84.85, "gamma": 84.32}, "sites": [["Pt", "2i", 0.2262, 0.2445, 0.4967], ["Te", "2i", 0.3099, 0.9891, 0.3215], ["Br", "2i", 0.1777, 0.4796, 0.6891], ["Br", "2i", 0.3057, 0.7855, 0.9368]], "relaxed_in": "r²SCAN+rVV10", "starting_structure": "a calculated one from the Open Quantum Materials Database"}, "ground_state": {"method": "r²SCAN+rVV10", "program": "dft", "energy_above_hull_meV_per_atom": 3, "magnetic_order": "none"}, "notes_on_the_results": {"notes": ["The remaining notes are on the crystal's structure and ground state.", "In our tests on compounds of Rh, Ir, Pd, Pt or Au with oxygen or a halogen, so narrow a gap in r²SCAN+rVV10 was typically 45 to 65% narrower than HSE06's, which may itself be too wide."]}, "run_times": {"this_property": ["r²SCAN+rVV10 single point with band energies, 5 runs (8 atoms, 112 k-points): from 7 s (bands at 271 k-points) to 26 s (bands at 320 k-points) on 16 vCPUs, summing to 66 s.", "BoltzTraP2, band interpolation and Boltzmann transport (8 atoms, 4 bands, 641 irreducible k-points): 9 s on 4 vCPUs (Intel Xeon).", "Together these used 18 vCPU-minutes."]}}